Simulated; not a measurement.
{"formula": "ZrRuIrAl", "space_group": "F-43m", "property": "effective masses", "method": {"name": "r²SCAN without spin–orbit coupling or phonons, as the bare bands' conductivity masses, averaged over each edge's carriers at 300 K", "program": "The DFT code and BoltzTraP2 26.3.1", "known_error": "We have no test on the edges of a gap that may lie between d levels, whose masses depend strongly on the functional."}, "notes": ["The distance to the next band is the least at one k-point, among the states within 0.1 eV of the edge.", "Spin–orbit coupling on its heavy atoms can change the masses markedly.", "Spin–orbit coupling splits a degenerate valence top, and in our tests on nine cubic crystals made the holes' density-of-states mass 1.8 times lighter.", "The remaining notes are on the crystal's structure and ground state.", "In an intermetallic compound, boride, carbide or silicide of a transition metal, the gap in r²SCAN can be too wide as well as too narrow."], "caution": "Some of these results are doubtful; see the notes after them.", "values": {"electron_mass_mₑ": 0.27, "electron_density_of_states_mass_mₑ": 2.2, "effective_density_of_conduction_states_at_300_K_per_cm3": 8.3e+19, "conduction_bottom_at": "X", "distance_to_the_next_conduction_band_eV": 0.0, "hole_mass_mₑ": 0.17, "hole_density_of_states_mass_mₑ": 0.49, "effective_density_of_valence_states_at_300_K_per_cm3": 8.7e+18, "valence_top_at": "Γ", "distance_to_the_next_valence_band_eV": 0.0}, "structure": {"cell": {"a": 6.282}, "sites": [["Zr", "4a", 0, 0, 0], ["Ru", "4c", 0.25, 0.25, 0.25], ["Ir", "4d", 0.75, 0.75, 0.75], ["Al", "4b", 0.5, 0.5, 0.5]], "relaxed_in": "r²SCAN", "starting_structure": "a calculated one from the Open Quantum Materials Database"}, "ground_state": {"method": "r²SCAN", "program": "dft", "energy_above_hull_meV_per_atom": 0, "magnetic_order": "none"}, "notes_on_the_results": {"notes": ["Three bands meet at the valence top, to within 5 meV.", "The gap of these bands, 0.24 eV, is well under HSE06's with spin–orbit coupling, 0.60, but HSE06 can overstate the gaps of such compounds, so either may be the nearer."]}, "run_times": {"this_property": ["r²SCAN single point with band energies, 7 runs (4 atoms, 7×7×7 k-mesh): from 5 s (bands at 2 k-points) to 12 s (bands at 320 k-points) on 4 vCPUs (AMD EPYC), summing to 64 s.", "BoltzTraP2, band interpolation and Boltzmann transport (4 atoms, 5 bands, 628 irreducible k-points): 60 s on 4 vCPUs (AMD EPYC).", "Together these used 8.3 vCPU-minutes."]}}